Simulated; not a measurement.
{"formula": "Ti3Al2Sn", "space_group": "Cmmm", "property": "orbital make-up of the electronic states", "method": {"name": "r²SCAN, with Löwdin's projections of the states", "program": "our DFT code", "known_error": "In our tests on 61 crystals, our DFT code and VASP agreed within 0.05 eV on a centre and 1 point on a share nine times in ten, but another choice of orbitals often changes a share by 10 to 60% of itself, and typically moves a centre by 0.1 eV, or by 0.3 for an early metal's d and 0.7 for a metal's p."}, "notes": ["Our DFT code projects the states on free atoms' orbitals, made orthogonal by Löwdin's method, and our own script averages over energy, so counts and shares are approximate.", "A shell's centre is the mean energy of the middle 80% of its filled states, over all its element's atoms, and its marks are the means around their 10% and 90% points. Its count includes its share of the bonds, so a formally empty shell has one too.", "Energies are from the Fermi level, and states are counted down to −17 eV. A shell may have gaps between its marks, so its centre is a mean and needn't be a level. Weight in a distant band can pull a mark far out, and the centre too.", "Densities of states are of both spins, and are converged to about 5%, except beside narrow peaks and in dips. Those at the Fermi level are averaged over about 0.1 eV, so beside a steep edge they take in its tail.", "The rest of the states lies in shells that aren't named, such as most elements' outer s, or in no orbital, as between the atoms. Most metals' empty p shells aren't projected on, so their neighbours' counts and shares take in part of that weight.", "These states are calculated without spin–orbit coupling, which would split Sn 5p."], "caution": "The crystal's structure or ground state is in some doubt; see the notes after the results.", "values": {"filled_shells": {"Ti 3d": {"electrons_per_atom": 3.0, "centre_eV": -1.45, "lower_mark_eV": -4.1, "upper_mark_eV": -0.3}, "Al 3p": {"electrons_per_atom": 2.4, "centre_eV": -3.26, "lower_mark_eV": -7.6, "upper_mark_eV": -1.1}, "Sn 5s": {"electrons_per_atom": 1.3, "centre_eV": -8.45, "lower_mark_eV": -10.1, "upper_mark_eV": -4.3}, "Sn 5p": {"electrons_per_atom": 3.0, "centre_eV": -3.66, "lower_mark_eV": -6.7, "upper_mark_eV": -1.6}}, "states_at_the_fermi_level_per_eV_per_atom": 0.54, "mean_states_per_eV_per_atom_in_ranges_from_the_fermi_level": {"−1.5 to 0 eV": 0.72, "−0.3 to 0 eV": 0.57, "0 to 0.3 eV": 0.59, "0 to 1.5 eV": 0.8}, "shares_at_the_fermi_level_percent": {"Ti 3d": 83, "Al 3p": 6, "Sn 5p": 3, "the rest": 8}, "states_at_the_fermi_level_per_eV_per_atom_of_its_element": {"Ti 3d": 0.89, "Al 3p": 0.1, "Sn 5s": 0.005, "Sn 5p": 0.094}}, "structure": {"cell": {"a": 4.052, "b": 12.19, "c": 4.137}, "sites": [["Ti", "2a", 0, 0, 0], ["Ti", "4i", 0, 0.3304, 0], ["Al", "4j", 0, 0.1732, 0.5], ["Sn", "2c", 0.5, 0, 0.5]], "relaxed_in": "r²SCAN", "starting_structure": "a calculated one from the Alexandria database"}, "ground_state": {"method": "r²SCAN", "program": "our DFT code", "energy_above_hull_meV_per_atom": 38, "magnetic_order": "antiferromagnetic", "kind_of_order_is_decided_in_this_method": false}, "notes_on_the_results": {"notes": ["Within 1.5 eV of the Fermi level the density of states, per eV and atom and averaged over about 0.1 eV, is highest (1.23) at +1.35 eV. Within 1.5 eV of the Fermi level it is lowest (0.40) at −1.35 eV.", "The remaining notes are on the crystal's structure and ground state.", "The magnetic order is undecided, since the lowest states are too close to rank with confidence. Only some starts reach its moments, and DFT often gives such a metal moments that the real one lacks, so this one's may not be real."]}, "run_times": {"this_property": ["Our DFT code, r²SCAN single point with density of states (12 atoms, 9×9×9 k-mesh, 17×17×17 k-mesh for the density of states, spin-polarised): 1.7 min on 16 vCPUs (AMD EPYC)."]}}